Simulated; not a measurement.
{"formula": "MgGe2Br6", "space_group": "C2/m", "property": "relaxed structure and formation energy", "method": {"name": "r²SCAN+rVV10", "program": "dft", "known_error": "On layered crystals in our tests, it missed measured formation enthalpies by 0.08 eV per atom and volumes by 1.9% on average. Its competing phases and elements may have used any of our builds. Put on one zero, their energies agreed within 0.13 meV per atom in nine of ten, but about one magnetic run in fifty ended in another state."}, "notes": ["A learned potential took the relaxation's first steps, and DFT finished it. No distortion of lower symmetry was looked for, except any that an order of spins or orbitals brings, so the crystal may be unstable against one.", "The hull is built from a list of measured and predicted phases of these elements, in the same method. Most of those were relaxed by a learned potential and then loosely by DFT, which in a few left the potential's cell as it was.", "A label such as Br1 counts that element's sites, in the structure's order.", "The formation energy is relative to hcp Mg, diamond Ge and solid Br₂.", "Our list of phases has no other structure of this formula, so none was compared.", "The gap of a halide in r²SCAN+rVV10 is typically 25 to 35% too narrow, by our tests."], "values": {"formation_energy_eV_per_atom": -0.931, "energy_above_hull_meV_per_atom": 14, "cohesive_energy_eV_per_atom": 3.02, "band_gap_eV": 2.77, "gap_is_direct": false, "least_direct_gap_eV": 2.95, "density_g_per_cm3": 4.21, "volume_Å3_per_atom": 28.46, "magnetic_order": "none", "dimensions_of_bonding": 2, "is_polar": false, "nearest_neighbours_Å": {"Mg–Br": 2.65, "Ge–Br": 2.74}, "neighbours": {"Mg": "6 Br (2 at 2.65 and 4 at 2.70 Å) [MgBr₆ octahedron, angles 87 to 93°]", "Ge": "6 Br at 2.74 to 2.90 Å [GeBr₆ octahedron, angles 86 to 94°]", "Br1": "1 Mg at 2.65 Å and 2 Ge at 2.82 Å", "Br2": "3 Ge (2 at 2.78 and 1 at 2.90 Å)", "Br3": "2 Mg at 2.70 Å and 1 Ge at 2.74 Å"}, "shortest_distances_of_other_pairs_Å": {"Mg–Mg": 3.93, "Ge–Ge": 3.93, "Mg–Ge": 3.93}, "lowest_mixture_of_other_formulas": [{"formula": "GeBr2", "space_group": "P2_1/c", "share_of_atoms": 0.667, "formation_energy_eV_per_atom": -0.563, "structure_is_from": "the Materials Project"}, {"formula": "MgBr2", "space_group": "P-3m1", "share_of_atoms": 0.333, "formation_energy_eV_per_atom": -1.71, "structure_is_from": "the Materials Project"}], "energy_above_that_mixture_meV_per_atom": 14}, "structure": {"cell": {"a": 16.998, "b": 3.933, "c": 7.829, "beta": 101.75}, "sites": [["Mg", "2a", 0, 0, 0], ["Ge", "4i", 0.3347, 0, 0.6704], ["Br", "4i", 0.1594, 0, 0.0684], ["Br", "4i", 0.1603, 0, 0.5779], ["Br", "4i", 0.4991, 0, 0.7623]], "relaxed_in": "r²SCAN+rVV10", "before_relaxation": {"source": "a calculated one from the Alexandria database", "space_group": "C2/m", "cell": {"a": 18.172, "b": 3.997, "c": 8.461, "beta": 106.86}, "sites": [["Mg", "2a", 0, 0, 0], ["Ge", "4i", 0.3354, 0, 0.6681], ["Br", "4i", 0.1537, 0, 0.085], ["Br", "4i", 0.1672, 0, 0.5677], ["Br", "4i", 0.4954, 0, 0.7762]]}}, "notes_on_the_results": {"notes": ["Through its 6 Br, Mg shares edges with 2 Mg and 4 Ge. Through its 6 Br, Ge shares edges with 2 Mg and 4 Ge.", "The strongest bonds, judged by their lengths, form layers, and the shortest contact between those is Br–Br at 3.84 Å.", "No moments survive from a start with parallel spins.", "The band gap is indirect, from a point near k = (0.65, 0.09, 0.37) to the zone-boundary point k = (1, 0, −0.5). At their nearest, the two edges' k-points lie 0.24 Å⁻¹ apart. The least direct gap lies at a point near k = (1, 0, −0.43). Here k is in the reciprocal axes of the conventional cell."]}, "run_times": {"relaxation_and_ground_state": ["The learned potential PET-MAD, first guess at the structure, which DFT may not use (9 atoms): 19 s on 4 vCPUs (AMD EPYC).", "r²SCAN+rVV10 single point (9 atoms, 36 k-points, spin-polarised): 6 s on 4 vCPUs (AMD EPYC).", "r²SCAN+rVV10 relaxation, 2 runs (9 atoms): 7 s (160 k-points, 2 steps) and 9 s (36 k-points, 9 steps) on 16 vCPUs.", "r²SCAN+rVV10 single point with band energies (9 atoms, 36 k-points, bands at 89 k-points): 4 s on 16 vCPUs (AMD EPYC).", "r²SCAN+rVV10 single point with band energies, 2 runs (9 atoms, 36 k-points): 5 s (bands at 11 k-points) and 9 s (bands at 38 k-points) on 4 vCPUs (AMD EPYC).", "Together these used 7.9 vCPU-minutes."]}}